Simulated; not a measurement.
{"formula": "ScCoIn2", "space_group": "Cmcm", "property": "orbital make-up of the electronic states", "method": {"name": "r²SCAN, with Löwdin's projections of the states", "program": "our DFT code", "known_error": "In our tests on 61 crystals, our DFT code and VASP agreed within 0.05 eV on a centre and 1 point on a share nine times in ten, but another choice of orbitals often changes a share by 10 to 60% of itself, and typically moves a centre by 0.1 eV, or by 0.3 for an early metal's d and 0.7 for a metal's p."}, "notes": ["Our DFT code projects the states on free atoms' orbitals, made orthogonal by Löwdin's method, and our own script averages over energy, so counts and shares are approximate.", "A shell's centre is the mean energy of the middle 80% of its filled states, over all its element's atoms, and its marks are the means around their 10% and 90% points. Its count includes its share of the bonds, so a formally empty shell has one too.", "Energies are from the Fermi level, and states are counted down to −12 eV, or −17 for Sc 3d, In 5s and In 5p. A shell may have gaps between its marks, so its centre is a mean and needn't be a level. Weight in a distant band can pull a mark far out, and the centre too.", "Densities of states are of both spins, and are converged to about 5%, except beside narrow peaks and in dips. Those at the Fermi level are averaged over about 0.1 eV, so beside a steep edge they take in its tail.", "The rest of the states lies in shells that aren't named, such as most elements' outer s, or in no orbital, as between the atoms. Most metals' empty p shells aren't projected on, so their neighbours' counts and shares take in part of that weight.", "The d shell of Sc is wide enough to take in part of the neighbours' states, so its weight in the filled states and at the Fermi level can be too high.", "These states are calculated without spin–orbit coupling, which would split In 5p.", "The remaining notes are on the crystal's structure and ground state.", "r²SCAN puts the magnetic metals Cr, Fe and Co too low in energy beside many of their compounds, so one that has been made can seem unstable, most of all where that element is among its competing phases.", "A non-collinear magnetic order, of which none was calculated, may be lower.", "r²SCAN can give a metal moments that are too large, or that the real one lacks, and can choose the wrong order."], "caution": "The crystal's structure or ground state is in some doubt; see the notes after the results.", "structure": {"cell": {"a": 3.431, "b": 10.595, "c": 8.398}, "sites": [["Sc", "4c", 0, 0.0641, 0.25], ["Co", "4c", 0, 0.7601, 0.25], ["In", "8f", 0, 0.3619, 0.044]], "relaxed_in": "r²SCAN", "starting_structure": "a guess, made by putting other elements into a known structure and scaling its cell"}, "values": {"filled_shells": {"Sc 3d": {"electrons_per_atom": 1.8, "centre_eV": -1.74, "lower_mark_eV": -4.9, "upper_mark_eV": -0.3}, "Co 3d": {"electrons_per_atom": 7.9, "centre_eV": -1.83, "lower_mark_eV": -3.1, "upper_mark_eV": -0.8}, "In 5s": {"electrons_per_atom": 1.1, "centre_eV": -5.86, "lower_mark_eV": -8.8, "upper_mark_eV": -1.9}, "In 5p": {"electrons_per_atom": 2.4, "centre_eV": -3.11, "lower_mark_eV": -7.1, "upper_mark_eV": -0.6}}, "states_at_the_fermi_level_per_eV_per_atom": 0.34, "mean_states_per_eV_per_atom_in_ranges_from_the_fermi_level": {"−1.5 to 0 eV": 0.95, "−0.3 to 0 eV": 0.53, "0 to 0.3 eV": 0.34, "0 to 1.5 eV": 0.61}, "shares_at_the_fermi_level_percent": {"Sc 3d": 36, "In 5p": 27, "Co 3d": 25, "In 5s": 4, "the rest": 8}, "states_at_the_fermi_level_per_eV_per_atom_of_its_element": {"Sc 3d": 0.49, "Co 3d": 0.35, "In 5s": 0.026, "In 5p": 0.18}}, "ground_state": {"method": "r²SCAN", "program": "our DFT code", "energy_above_hull_meV_per_atom": 87, "magnetic_order": "antiferromagnetic"}, "notes_on_the_results": {"notes": ["Within 1.5 eV of the Fermi level the density of states, per eV and atom and averaged over about 0.1 eV, is highest (1.58) at −1.20 eV. It stays above half of that from −2.83 to −0.88 eV, which reaches beyond those 1.5 eV. Within 1.5 eV of the Fermi level it is lowest (0.30) at +0.40 eV.", "The remaining notes are on the crystal's structure and ground state.", "The crystal's relaxation moved far from the starting structure."]}, "run_times": {"this_property": ["Our DFT code, r²SCAN single point with density of states (8 atoms, 605 k-points, 3,200-point k-mesh for the density of states, spin-polarised): 2.9 min on 16 vCPUs (AMD EPYC)."]}}